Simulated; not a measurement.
{"series": "on several surfaces: first InEt₃ binds at X–H and loses Et as C₂H₆; and in this step H₂O replaces the grafted group's Et with OH, releasing C₂H₆", "what_changes": "the surface", "about": "These values are gathered from the members' own records, and the series may have further members that aren't given here. A pair of members is compared in the methods that have both. The methods disagree on it if two put it in opposite orders, each by more than any stated margin, and it's otherwise too close to tell if one is within that margin. Signs are counted likewise. A percentage is null where the mean size is within the margin. Agreement between methods doesn't show that they're right.", "quantities": [{"quantity": "the adsorption energy, in eV", "methods_and_checks": ["Plane-wave PAW DFT on slabs in the DFT code, with no zero-point terms. A learned potential proposed the structures, r²SCAN+rVV10 converged them, and any other method is a single point on those. This sort of step missed our check against measurements. Against 4 measured apparent activation energies, of silanes with silica's OH and of water with Al–CH₃, with zero-point terms added, r²SCAN+rVV10 was off by 0.27 eV on average (31% of their mean size), and too low in 2. On the same structures the error was 0.26 eV (30%) in HSE06-D3(BJ), 0.28 eV (33%) in rev-vdW-DF2, 0.48 eV (56%) in RPBE. Of 5 differences over 0.3 eV between those cases, r²SCAN+rVV10 had the right sign in 3, and was off by 0.45 eV (55%) on average. One reference was measured in supercritical CO₂, and one is our slope through two measured rates. No barrier of a metal precursor, or on a nitride, was checked. As a rough test of energies, one molecule's ligand exchanges in r²SCAN+rVV10 released this share of a whole cycle's measured heat, which includes the film's condensation: 72% for Al₂O₃. RPBE has no dispersion term, so can put a state that dispersion binds, as it does a large adsorbed molecule, far too high. The methods' agreement is therefore also counted without it."], "members": [{"member": "hydroxylated rutile SnO₂(110), with 4.7 terminal OH and 4.7 bridging OH per nm²", "note": "Its own record lists a doubt. In its adsorbed state a bond of the surface's own has already changed.", "r²SCAN+rVV10": -0.79, "HSE06-D3(BJ)": -0.76, "rev-vdW-DF2": -0.74, "RPBE": -0.38}, {"member": "hydroxylated wurtzite ZnO(0001), with 5.6 bridging OH per nm²", "note": "Its own record lists a doubt. In its adsorbed state a bond of the surface's own has already changed. Its path starts with one bond already parted, for which no saddle was located.", "r²SCAN+rVV10": -1.43, "HSE06-D3(BJ)": -1.41, "rev-vdW-DF2": -1.3, "RPBE": -0.79, "ωB97M-V": -1.31}, {"member": "hydroxylated β-Ga₂O₃(010), with 5.8 terminal OH and 5.8 bridging OH per nm²", "note": "Its own record lists a doubt. Its path starts with one bond already parted, for which no saddle was located.", "r²SCAN+rVV10": -0.82, "HSE06-D3(BJ)": -0.78, "rev-vdW-DF2": -0.73, "RPBE": -0.21, "ωB97M-V": -0.73}], "agreement": {"margin": 0.03, "all methods but RPBE": {"on_each_member's_sign": {"agree": 3, "disagree": 0}, "on_each_pair's_order": {"agree": 2, "disagree": 0, "too_close_to_tell": 1}}, "all methods": {"on_each_member's_sign": {"agree": 3, "disagree": 0}, "on_each_pair's_order": {"agree": 2, "disagree": 0, "too_close_to_tell": 1}}, "HSE06-D3(BJ) against r²SCAN+rVV10": {"on_each_member's_sign": {"agree": 3, "disagree": 0}, "on_each_pair's_order": {"agree": 2, "disagree": 0, "too_close_to_tell": 1}, "mean_difference": 0.03, "mean_absolute_difference_as_percent_of_the_mean_size": 3.0, "mean_absolute_difference_in_changes_between_members_as_percent_of_their_mean_size": 3.1}, "rev-vdW-DF2 against r²SCAN+rVV10": {"on_each_member's_sign": {"agree": 3, "disagree": 0}, "on_each_pair's_order": {"agree": 2, "disagree": 0, "too_close_to_tell": 1}, "mean_difference": 0.09, "mean_absolute_difference_as_percent_of_the_mean_size": 8.9, "mean_absolute_difference_in_changes_between_members_as_percent_of_their_mean_size": 12.5}, "ωB97M-V against r²SCAN+rVV10": {"on_each_member's_sign": {"agree": 2, "disagree": 0}, "on_each_pair's_order": {"agree": 1, "disagree": 0}, "mean_difference": 0.105, "mean_absolute_difference_as_percent_of_the_mean_size": 9.3, "mean_absolute_difference_in_changes_between_members_as_percent_of_their_mean_size": 4.9}, "RPBE against r²SCAN+rVV10": {"on_each_member's_sign": {"agree": 3, "disagree": 0}, "on_each_pair's_order": {"agree": 2, "disagree": 0, "too_close_to_tell": 1}, "mean_difference": 0.553, "mean_absolute_difference_as_percent_of_the_mean_size": 54.6, "mean_absolute_difference_in_changes_between_members_as_percent_of_their_mean_size": 35.9}}}, {"quantity": "the reaction energy, in eV", "methods_and_checks": ["Plane-wave PAW DFT on slabs in the DFT code, with no zero-point terms. A learned potential proposed the structures, r²SCAN+rVV10 converged them, and any other method is a single point on those. This sort of step missed our check against measurements. Against 4 measured apparent activation energies, of silanes with silica's OH and of water with Al–CH₃, with zero-point terms added, r²SCAN+rVV10 was off by 0.27 eV on average (31% of their mean size), and too low in 2. On the same structures the error was 0.26 eV (30%) in HSE06-D3(BJ), 0.28 eV (33%) in rev-vdW-DF2, 0.48 eV (56%) in RPBE. Of 5 differences over 0.3 eV between those cases, r²SCAN+rVV10 had the right sign in 3, and was off by 0.45 eV (55%) on average. One reference was measured in supercritical CO₂, and one is our slope through two measured rates. No barrier of a metal precursor, or on a nitride, was checked. As a rough test of energies, one molecule's ligand exchanges in r²SCAN+rVV10 released this share of a whole cycle's measured heat, which includes the film's condensation: 72% for Al₂O₃. RPBE has no dispersion term, so can put a state that dispersion binds, as it does a large adsorbed molecule, far too high. The methods' agreement is therefore also counted without it."], "members": [{"member": "hydroxylated rutile SnO₂(110), with 4.7 terminal OH and 4.7 bridging OH per nm²", "note": "Its own record lists a doubt.", "r²SCAN+rVV10": -1.09, "HSE06-D3(BJ)": -0.97, "rev-vdW-DF2": -0.98, "RPBE": -1.12}, {"member": "hydroxylated wurtzite ZnO(0001), with 5.6 bridging OH per nm²", "note": "Its own record lists a doubt.", "r²SCAN+rVV10": -1.13, "HSE06-D3(BJ)": -1.01, "rev-vdW-DF2": -1.08, "RPBE": -1.55, "ωB97M-V": -1.06}, {"member": "hydroxylated β-Ga₂O₃(010), with 5.8 terminal OH and 5.8 bridging OH per nm²", "note": "Its own record lists a doubt.", "r²SCAN+rVV10": -1.83, "HSE06-D3(BJ)": -1.67, "rev-vdW-DF2": -1.65, "RPBE": -1.99, "ωB97M-V": -1.72}], "agreement": {"margin": 0.03, "all methods but RPBE": {"on_each_member's_sign": {"agree": 3, "disagree": 0}, "on_each_pair's_order": {"agree": 3, "disagree": 0}}, "all methods": {"on_each_member's_sign": {"agree": 3, "disagree": 0}, "on_each_pair's_order": {"agree": 3, "disagree": 0}}, "HSE06-D3(BJ) against r²SCAN+rVV10": {"on_each_member's_sign": {"agree": 3, "disagree": 0}, "on_each_pair's_order": {"agree": 3, "disagree": 0}, "mean_difference": 0.133, "mean_absolute_difference_as_percent_of_the_mean_size": 9.9, "mean_absolute_difference_in_changes_between_members_as_percent_of_their_mean_size": 5.4}, "rev-vdW-DF2 against r²SCAN+rVV10": {"on_each_member's_sign": {"agree": 3, "disagree": 0}, "on_each_pair's_order": {"agree": 3, "disagree": 0}, "mean_difference": 0.113, "mean_absolute_difference_as_percent_of_the_mean_size": 8.4, "mean_absolute_difference_in_changes_between_members_as_percent_of_their_mean_size": 17.6}, "ωB97M-V against r²SCAN+rVV10": {"on_each_member's_sign": {"agree": 2, "disagree": 0}, "on_each_pair's_order": {"agree": 1, "disagree": 0}, "mean_difference": 0.09, "mean_absolute_difference_as_percent_of_the_mean_size": 6.1, "mean_absolute_difference_in_changes_between_members_as_percent_of_their_mean_size": 5.7}, "RPBE against r²SCAN+rVV10": {"on_each_member's_sign": {"agree": 3, "disagree": 0}, "on_each_pair's_order": {"agree": 3, "disagree": 0}, "mean_difference": -0.203, "mean_absolute_difference_as_percent_of_the_mean_size": 15.1, "mean_absolute_difference_in_changes_between_members_as_percent_of_their_mean_size": 52.7}}}]}